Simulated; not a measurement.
{"material": "rutile TiO₂ with 5 Hf for Ti in 8 formula units, with its cations in a quasi-random order, stress-free", "wanted": "its energy against competing phases", "series": ["rutile TiO₂ with 5 M for Ti in 8 formula units, with its cations in a quasi-random order, stress-free: M changes", "rutile TiO₂ with n times 1 Hf for Ti, with its cations in a quasi-random order, stress-free: the share changes"], "method": "Plane-wave PAW DFT in VASP 6.6.1 (a patched build, r10), at 0 K and without spin, in a neutral periodic cell, Ti₃Hf₅O₁₆. It has a cutoff of 600 eV, mostly the GW potentials, a correction for Pulay stress, and 16 k-points, moved a quarter of a step off Γ. Its cations' order is the one in that cell whose pair correlations are nearest to a random alloy's. The learned potential PET-MAD searched for distortions from 34 shaken starts, and PBEsol relaxed its lowest minimum. As the cell repeats, its remaining Ti atoms form endless rows of sites under 4.7 Å apart. Each functional relaxed the atoms and the lattice itself, and went on downhill wherever a vibration at Γ was unstable, alone or with a strain, whose stiffness was taken from the learned potential. So only distortions with this cell's period were tried. Each other phase has its own search and relaxations, in a cell and on a k-mesh of its own. The α-PbO₂-type, brookite and baddeleyite-type cells had no test of their vibrations in DFT. HSE06's energies are for the r²SCAN+rVV10 structures, as PBEsol's on a fine k-mesh plus the hybrid's change from it on a coarse one.", "definitions": "A formula unit is that of the undoped host, TiO₂, with its share of any added or missing atoms. Energies have no zero-point or thermal part, and no surfaces. A cell's framework is the bonds of the cations on Ti's sites, up to 1.3 times each one's mean length. The cell counts as its phase while it keeps most of the ideal framework's bonds, gains few others, and keeps roughly its shape, so it may be tilted, distorted, or rebuilt around a dopant. Coordinations are Hoppe's effective ones.", "known_errors": ["Against measurements, where the first method is judged by marks that were set beforehand.", "The enthalpy from undoped rutile to anatase, brookite and α-PbO₂-type TiO₂, in r²SCAN+rVV10, PBEsol, the LDA and HSE06: 3 changes are off by 169%, 287%, 240% and 305% of their mean size (mark 50%); the sign is right in 0, 0, 0 and 0 of 3 (mark 100%). That misses.", "Every method here puts undoped anatase, brookite and α-PbO₂-type TiO₂ below rutile, though all three are measured to lie above it.", "In four cases, finer k-meshes moved these energies by up to 1.5 meV per formula unit (6% of that difference), and HSE06's by up to 4 meV (1% of that one).", "A doped cell is one arrangement, and not an average over them. So the arrangement, and the cell's shape, can decide the sign of a change, and of a trend with the share.", "The learned potential slightly favours polar forms. Of the first 135 cells that were searched again from another seed, two ended lower, by 1 and 4 meV per formula unit. "], "the anatase phase's energy over the rutile one's, in meV per formula unit": {"r²SCAN+rVV10": 13.6, "PBEsol": -55.5, "LDA": -30.4, "HSE06": -81.6, "methods_agree_on_the_sign": "no"}, "the α-PbO₂-type phase's energy over the rutile one's, in meV per formula unit": {"r²SCAN+rVV10": -43.1, "PBEsol": -36.8, "HSE06": -19.9, "methods_agree_on_the_sign": "yes"}, "the brookite phase's energy over the rutile one's, in meV per formula unit": {"r²SCAN+rVV10": 0.0, "PBEsol": -28.2, "LDA": -22.9, "HSE06": -28.0, "methods_agree_on_the_sign": "too close to tell"}, "the baddeleyite-type phase's energy over the rutile one's, in meV per formula unit": {"r²SCAN+rVV10": -65.7, "PBEsol": -83.8, "LDA": -145.5, "HSE06": 8.8, "methods_agree_on_the_sign": "no"}, "changes": {"from": "rutile TiO₂, stress-free", "the anatase phase's energy over the rutile one's, in meV per formula unit": {"r²SCAN+rVV10": 17.9, "PBEsol": 7.3, "LDA": 4.2, "HSE06": 9.7, "methods_agree_on_the_sign": "yes"}, "the α-PbO₂-type phase's energy over the rutile one's, in meV per formula unit": {"r²SCAN+rVV10": -16.5, "PBEsol": -14.4, "HSE06": -13.7, "methods_agree_on_the_sign": "yes"}, "the brookite phase's energy over the rutile one's, in meV per formula unit": {"r²SCAN+rVV10": 15.7, "PBEsol": 13.1, "LDA": 8.5, "HSE06": 12.8, "methods_agree_on_the_sign": "yes"}, "the baddeleyite-type phase's energy over the rutile one's, in meV per formula unit": {"r²SCAN+rVV10": -120.6, "PBEsol": -97.7, "LDA": -102.8, "HSE06": -117.5, "methods_agree_on_the_sign": "yes"}}, "each_phase_in_r²SCAN+rVV10": {"rutile": {"space_group": "Imm2", "a_b_c_A": [4.75, 4.75, 3.117], "volume_per_formula_unit_A3": 35.16, "mean_bond_A_and_coordination": {"Hf": [2.074, 6.0], "Ti": [1.957, 5.6]}, "framework's_bonds": {"ideal": 48, "lost": 0, "new": 0}, "largest_shift_from_an_ideal_site_A": 0.22, "HSE06_gap_eV": 4.24}, "anatase": {"space_group": "P2", "a_b_c_A": [3.904, 3.904, 10.183], "volume_per_formula_unit_A3": 38.79, "mean_bond_A_and_coordination": {"Ti": [1.966, 5.9], "Hf": [2.064, 5.9]}, "framework's_bonds": {"ideal": 48, "lost": 0, "new": 0}, "largest_shift_from_an_ideal_site_A": 0.14, "HSE06_gap_eV": 4.53}, "α-PbO₂-type": {"no_value": {"LDA": "In the LDA it relaxed into another structure. Its framework lost 0 of its 48 bonds and gained 8, and its cell stretched 27% more one way than another."}, "space_group": "P1", "a_b_c_A": [4.792, 5.636, 5.065], "volume_per_formula_unit_A3": 34.2, "mean_bond_A_and_coordination": {"Hf": [2.067, 5.8], "Ti": [1.949, 5.3]}, "framework's_bonds": {"ideal": 48, "lost": 0, "new": 0}, "largest_shift_from_an_ideal_site_A": 0.23, "HSE06_gap_eV": 4.8}, "brookite": {"space_group": "P1", "a_b_c_A": [9.613, 5.626, 5.35], "volume_per_formula_unit_A3": 36.17, "mean_bond_A_and_coordination": {"Hf": [2.07, 5.9], "Ti": [1.962, 5.8]}, "framework's_bonds": {"ideal": 48, "lost": 0, "new": 0}, "largest_shift_from_an_ideal_site_A": 0.18, "HSE06_gap_eV": 4.56}, "baddeleyite-type": {"space_group": "P1", "a_b_c_A": [4.988, 5.067, 5.19], "volume_per_formula_unit_A3": 32.35, "mean_bond_A_and_coordination": {"Hf": [2.108, 6.7], "Ti": [2.013, 6.1]}, "framework's_bonds": {"ideal": 56, "lost": 0, "new": 0}, "largest_shift_from_an_ideal_site_A": 0.13, "HSE06_gap_eV": 4.23}}, "run_times": ["a search with the learned potential PET-MAD, 5 runs (24 atoms): 64 to 105 s each on 16 vCPUs (AMD EPYC, Intel Xeon).", "PBEsol relaxation in VASP, 10 runs (24 atoms): 50 to 458 s each on 16 vCPUs (AMD EPYC, Intel Xeon).", "PBEsol forces on displaced atoms in VASP, 7 runs (24 atoms): 816 to 1,568 s each on 16 vCPUs (AMD EPYC, Intel Xeon).", "r²SCAN+rVV10 relaxation in VASP, 5 runs (24 atoms): 284 to 1,139 s each on 16 vCPUs (AMD EPYC).", "PBEsol permittivity and Born charges by perturbation theory in VASP, 3 runs (24 atoms): 609 to 2,246 s each on 16 vCPUs (AMD EPYC).", "r²SCAN+rVV10 forces on displaced atoms in VASP, 7 runs (24 atoms): 485 to 1,341 s each on 16 vCPUs (AMD EPYC, Intel Xeon).", "r²SCAN+rVV10 relaxation under constant forces in VASP (24 atoms): 819 s on 16 vCPUs (AMD EPYC).", "r²SCAN+rVV10 levels on a fine mesh in VASP (24 atoms): 747 s on 16 vCPUs (AMD EPYC).", "PBEsol relaxation under constant forces in VASP (24 atoms): 335 s on 16 vCPUs (AMD EPYC).", "PBEsol levels on a fine mesh in VASP, 6 runs (24 atoms): 272 to 753 s each on 16 vCPUs (AMD EPYC).", "LDA relaxation in VASP, 5 runs (24 atoms): 72 to 840 s each on 16 vCPUs (AMD EPYC, Intel Xeon).", "LDA forces on displaced atoms in VASP, 3 runs (24 atoms): 150 to 1,244 s each on 16 vCPUs (AMD EPYC, Intel Xeon).", "LDA permittivity and Born charges by perturbation theory in VASP (24 atoms): 879 s on 16 vCPUs (AMD EPYC).", "LDA relaxation under constant forces in VASP (24 atoms): 321 s on 16 vCPUs (AMD EPYC).", "LDA levels on a fine mesh in VASP (24 atoms): 284 s on 16 vCPUs (AMD EPYC).", "HSE06 single point in VASP, 5 runs (24 atoms): 637 to 997 s each on 32 vCPUs (AMD EPYC, Intel Xeon).", "dielectric-dependent hybrid single point in VASP (24 atoms): 847 s on 32 vCPUs (Intel Xeon)."]}